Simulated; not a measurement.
{"formula": "Ca2Au5Zn5", "space_group": "Pmmm", "property": "electric field gradients and quadrupole couplings", "method": {"name": "r²SCAN", "program": "dft", "known_error": "These runs use's own PAW data, which differ from the ground state's."}, "notes": ["The gradients are for atoms at rest. Vzz is the tensor's principal value of largest size. A coupling is the size of eQVzz/h, for the isotope's tabulated quadrupole moment Q (Stone, IAEA, INDC(NDS)-0833, 2021). A site's number counts its element's sites in the structure's order.", "Spin–orbit coupling is left out, which can move the gradients at and beside Au. In our tests it moved some heavy elements' by next to nothing, and Bi's in Bi₂Se₃ by over half."], "caution": "Some of these results are doubtful; see the notes after them.", "values": {"sites": {"Ca1": {"Vzz_1e21_V_per_m2": 3.82, "asymmetry": 0.08, "isotope": "43Ca", "quadrupole_coupling_size_MHz": 3.77, "highest_NQR_line_MHz": 0.807}, "Ca2": {"Vzz_1e21_V_per_m2": 2.71, "asymmetry": 0.1, "isotope": "43Ca", "quadrupole_coupling_size_MHz": 2.68, "highest_NQR_line_MHz": 0.573}, "Au1": {"Vzz_1e21_V_per_m2": 23.0, "asymmetry": 0.08, "Vzz_axis": "along b", "isotope": "197Au", "quadrupole_coupling_size_MHz": 304, "highest_NQR_line_MHz": 152}, "Au2": {"Vzz_1e21_V_per_m2": -12.6, "asymmetry": 0.88, "Vzz_axis": "along a", "isotope": "197Au", "quadrupole_coupling_size_MHz": 166, "highest_NQR_line_MHz": 93.2}, "Au3": {"Vzz_1e21_V_per_m2": -8.44, "asymmetry": 0.21, "Vzz_axis": "along a", "isotope": "197Au", "quadrupole_coupling_size_MHz": 112, "highest_NQR_line_MHz": 56.2}, "Zn1": {"Vzz_1e21_V_per_m2": 6.06, "asymmetry": 0.54, "isotope": "67Zn", "quadrupole_coupling_size_MHz": 17.9, "highest_NQR_line_MHz": 5.1}, "Zn2": {"Vzz_1e21_V_per_m2": 6.47, "asymmetry": 0.38, "isotope": "67Zn", "quadrupole_coupling_size_MHz": 19.1, "highest_NQR_line_MHz": 5.58}}}, "structure": {"cell": {"a": 4.4, "b": 5.325, "c": 9.563}, "sites": [["Ca", "1a", 0, 0, 0], ["Ca", "1g", 0, 0.5, 0.5], ["Au", "1d", 0.5, 0, 0.5], ["Au", "2q", 0, 0, 0.3158], ["Au", "2r", 0, 0.5, 0.1654], ["Zn", "1f", 0.5, 0.5, 0], ["Zn", "4v", 0.5, 0.2516, 0.2492]], "relaxed_in": "r²SCAN", "starting_structure": "a calculated one from the Alexandria database"}, "ground_state": {"method": "r²SCAN", "program": "dft", "energy_above_hull_meV_per_atom": 17, "magnetic_order": "none"}, "notes_on_the_results": {"notes": ["By Löwdin's projections in the DFT code, Au1's d orbitals hold 9.76 electrons, and dxy + dx²−y² − (dxz + dyz)/2 − dz² is −0.02, with z along the axis of Vzz; Au2's d orbitals hold 9.74 electrons, and dxy + dx²−y² − (dxz + dyz)/2 − dz² is +0.03, with z along the axis of Vzz; Au3's d orbitals hold 9.74 electrons, and dxy + dx²−y² − (dxz + dyz)/2 − dz² is +0.02, with z along the axis of Vzz. These counts move charge from anions to cations, so they compare only between sites with like neighbours, and to about 0.03 electron. A positive imbalance makes Vzz more positive, but uneven p orbitals, which aren't counted, often outweigh it.", "The gradient at Au1, Au2 and Au3 is less sure than the known error says. Those of linear gold(I) were 11 to 38% too small, and those of square-planar gold(III) up to 1.9 mm/s off, most of all where the measured one is near zero.", "At Ca1, Ca2, Zn1 and Zn2, a coarser mesh of k-points may change the gradient by up to a quarter, or by 0.04 × 10²¹ V/m² where it is small.", "Where the asymmetry is near 1, Vzz's sign and axis say little."]}, "run_times": {"this_property": ["r²SCAN single point with electric field gradients (12 atoms, 810 k-points): 2.4 min on 4 vCPUs (Intel Xeon).", "r²SCAN single point with electric field gradients on a coarser k-mesh as a check (12 atoms, 392 k-points): 65 s on 4 vCPUs (Intel Xeon).", "r²SCAN single point (12 atoms, 392 k-points): 59 s on 4 vCPUs (AMD EPYC).", "Together these used 18 vCPU-minutes."]}}